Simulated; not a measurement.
{"formula": "Mg3MnO4", "space_group": "I4/mmm", "property": "band gap and magnetic moments under pressure", "method": {"name": "r²SCAN+U (U = 1.7 eV on Mn), from cells of slightly less and more volume with the shape and atoms relaxed, at 0 K", "program": "dft", "known_error": "In our tests of r²SCAN on nine mostly stiff crystals without moments, the gap's dE/d ln V was on average 1.0 eV from the measured one and its dE/dP 7 meV per GPa, though a soft crystal's error per GPa can be many times that, and those tests say nothing of a magnet's slopes."}, "notes": ["The remaining notes are on the crystal's structure and ground state.", "In our tests on oxides of divalent Mn or Ni, the gap in r²SCAN with a U was mostly too narrow, by up to 1.8 eV.", "r²SCAN+U can choose the wrong magnetic order, or give one to a crystal that really has none."], "structure": {"cell": {"a": 4.278, "c": 8.566}, "sites": [["Mg", "2a", 0, 0, 0], ["Mg", "4d", 0, 0.5, 0.25], ["Mn", "2b", 0, 0, 0.5], ["O", "4c", 0, 0.5, 0], ["O", "4e", 0, 0, 0.2408]], "relaxed_in": "r²SCAN+U (U = 1.7 eV on Mn)", "starting_structure": "a calculated one from the Materials Project"}, "values": {"gap_slope_with_pressure_meV_per_GPa": 22.8, "gap_slope_with_log_volume_eV": -3.71, "least_direct_gap_slope_with_log_volume_eV": -4.36, "log_moment_slope_with_log_volume": 0.09, "hydrostatic_bulk_modulus_GPa": 163}, "ground_state": {"method": "r²SCAN+U", "program": "dft", "energy_above_hull_meV_per_atom": 24, "band_gap_eV": 2.92, "magnetic_order": "antiferromagnetic"}, "notes_on_the_results": {"notes": ["With 2% less and more volume (steps of 0.02 in ln V), and the shape and atoms relaxed, in the same magnetic order, the pressure changes by +3.39 and −3.12 GPa, which is a bulk modulus of 163 GPa. Each 1% of volume changes a by 0.33% and c by 0.33%.", "The r²SCAN+U gap changes by +75 meV when squeezed and by −73 meV when stretched, so dE/d ln V is −3.71 eV and dE/dP is 22.8 meV per GPa.", "The least direct gap changes by +89 meV when squeezed and by −86 meV when stretched, so its dE/d ln V is −4.36 eV and its dE/dP is 26.8 meV per GPa.", "The integral of the spin density's size, which is 0.60 μB per atom, changes by −0.18% when squeezed and by +0.17% when stretched, so d ln m/d ln V is 0.09."]}, "run_times": {"this_property": ["r²SCAN+U relaxation in a fixed cell, 6 runs (16 atoms, 216 k-points, spin-polarised): from 13 s (1 step) to 70 s (3 steps) on 16 vCPUs, summing to 3.0 min.", "r²SCAN+U single point with band energies, 3 runs (16 atoms, 216 k-points, bands at 33 k-points, spin-polarised): 10 to 12 s each on 16 vCPUs, summing to 33 s.", "Together these used 58 vCPU-minutes."]}}